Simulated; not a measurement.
{"formula": "Ca3Pt4Al7", "space_group": "C2/m", "property": "optical response and colour of a metal", "method": {"name": "r²SCAN", "program": "dft", "known_error": "In our tests on 21 metals, its reflectance near 633 nm missed the measured one by 4 percentage points in the median, but by 19 to 28 in copper, TiN and AuAl₂, and in an earlier test by 38 in VN."}, "notes": ["The spectrum is that of independent particles, without local fields or spin–orbit coupling. The free electrons' damping isn't calculated, but taken as 0.1 eV. The transitions between bands are smeared by 0.1 eV, and their lifetimes, which would smooth peaks and dips, are left out.", "A reflectance is a flat surface's at normal incidence, and the colour is that of its mirror reflection in daylight. They and ε are means over polarisations. The film is free-standing and has that mean ε, and the sunlight is AM1.5G. The sphere is far smaller than the wavelength, and a value for a range is a mean over photon energy.", "The lowest plasmon is taken as the first energy at which ε₁ rises through zero with an ε₂ under 2, or under 5 if that zero is sharp. The strongest peak of energy loss can lie far higher. Over 8 eV ε₁ often grazes zero, so the plasmon can be many eV wide, and another zero could have counted. Its energy hasn't been tested against measurement."], "structure": {"cell": {"a": 15.522, "b": 4.278, "c": 9.389, "beta": 124}, "sites": [["Ca", "2a", 0, 0, 0], ["Ca", "4i", 0.3053, 0, 0.3003], ["Pt", "4i", 0.1151, 0, 0.8347], ["Pt", "4i", 0.3386, 0, 0.7141], ["Al", "2c", 0, 0, 0.5], ["Al", "4i", 0.1558, 0, 0.4236], ["Al", "4i", 0.3171, 0, 0.9758], ["Al", "4i", 0.497, 0, 0.704]], "relaxed_in": "r²SCAN", "starting_structure": "a calculated one from the Alexandria database"}, "values": {"unscreened_plasma_energy_of_free_electrons_eV": 3.86, "least_unscreened_plasma_energy_over_polarisations_eV": 2.68, "polarisation_of_plasmon_and_onset": "in the direction in which the crystal conducts best", "lowest_plasmon_eV": 15.05, "interband_onset_eV": null, "reflectance_percent": {"450 nm": 61, "550 nm": 62, "633 nm": 66, "650 nm": 67}, "permittivity_at_633_nm": {"ε1": -11, "ε2": 17}, "interband_ε2": {"0.5 eV": 84, "0.75 eV": 58, "1 eV": 45, "1.25 eV": 36, "1.5 eV": 29, "2 eV": 17, "3 eV": 7.4, "5 eV": 5.9}, "plasmonic_quality_−ε1/ε2_at_633_nm": 0.62, "colour_CIELAB": {"L*": 83, "a*": 1, "b*": 2, "C*": 2}, "sunlight_absorbed_by_an_opaque_piece_percent": 33, "daylight_through_a_10_nm_film_percent": 26, "width_of_hyperbolic_range_eV": 0.0, "absorption_of_a_small_sphere_in_water_um2_per_um3": {"400 to 700 nm": 21, "700 to 1350 nm": 4.0}, "mean_interband_ε2_from_800_to_2500_nm": 47}, "ground_state": {"method": "r²SCAN", "program": "dft", "energy_above_hull_meV_per_atom": 48, "magnetic_order": "none"}, "notes_on_the_results": {"notes": ["The free electrons' plasma energy is 3.86 eV (5.0 along b, 3.5 perpendicular to the bc plane and 2.7 along c). The plasmon is given for light polarised in the direction in which the crystal conducts best. With the transitions between bands, the lowest plasmon lies at 15.05 eV, where that polarisation's ε₁ rises through zero and ε₂, with the free electrons' part, is 0.76.", "For light polarised in the direction in which the crystal conducts best, the ε₂ of the transitions between bands is already over 1 at 0.3 eV, the lowest energy that is looked at, so no onset is given. A clear window, in which it stays under 1 just above the plasmon, is looked for only where the plasmon lies under 5 eV.", "At 633 nm, depending on the polarisation, the reflectance runs from 63 to 70%, a contrast of 7 points.", "The absorption of a small sphere of it in water has no strong, clear peak between 0.5 and 5 eV, but rises to 83 μm² per μm³ by 5 eV. The sphere's plasmon needs ε₁ near −3.5 and a small ε₂.", "From 0.55 eV to 1.12 eV, ε₁ is negative for one polarisation and positive for another, and that is the widest of several such stretches. But to count as hyperbolic it has to be larger in size than ε₂ in both, and no such range is 0.05 eV wide. Within that stretch it comes nearest at 0.80 eV, where ε is −53 + 58i along b and 17 + 52i at 8° from c."]}, "run_times": {"this_property": ["r²SCAN single point with independent-particle optics (14 atoms, 240 k-points, 120-point k-mesh for the optics, 175 bands, k·p interpolation between the k-points): 70 s on 16 vCPUs (AMD EPYC)."]}}